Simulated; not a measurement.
{"formula": "Pt8Al2Ge", "space_group": "C2/m", "property": "plasma frequency and Fermi velocity", "method": {"name": "r²SCAN", "program": "The DFT code and BoltzTraP2 26.3.1", "known_error": "In our tests on 28 metals, its plasma frequencies missed the measured ones by 13% in the median and were mostly too high, most of all in the magnets Fe and FeSn, at 1.7 and 2.6 times the measured."}, "notes": ["BoltzTraP2 interpolated the bands from 2684 irreducible k-points. The sums over the Fermi surface are at 300 K, without spin–orbit coupling. The plasma frequency is Drude's, unscreened. All electrons are taken to have one mean free path λ, which isn't calculated. Correlations that make electrons heavier are left out."], "values": {"plasma_frequency_eV": 3.59, "rms_fermi_velocity_1e5_m_per_s": 4.56, "resistivity_times_mean_free_path_1e-16_ohm_m2": 19.0, "lowest_plasma_frequency_eV": 2.92, "highest_plasma_frequency_eV": 3.89, "resistivity_times_mean_free_path_along_best_axis_1e-16_ohm_m2": 16.0, "resistivity_times_mean_free_path_along_worst_axis_1e-16_ohm_m2": 27.9}, "structure": {"cell": {"a": 16.217, "b": 3.954, "c": 5.488, "beta": 105.59}, "sites": [["Pt", "4i", 0.1054, 0, 0.4296], ["Pt", "4i", 0.1489, 0, 0.9675], ["Pt", "4i", 0.281, 0, 0.6928], ["Pt", "4i", 0.4735, 0, 0.2511], ["Al", "4i", 0.3161, 0, 0.2703], ["Ge", "2a", 0, 0, 0]], "relaxed_in": "r²SCAN", "starting_structure": "a calculated one from the Alexandria database"}, "ground_state": {"method": "r²SCAN", "program": "dft", "energy_above_hull_meV_per_atom": 77, "magnetic_order": "none"}, "notes_on_the_results": {"notes": ["The plasma frequency is 3.89 eV along b, 3.87 at 7° from c and 2.92 at 7° from the normal to the bc plane, with a root mean square of 3.59. On their own k-mesh, these sums have 0.36 states per eV and atom at the Fermi level.", "The resistivity times λ is 16.0 × 10⁻¹⁶ Ω m² at 4° from c, 16.7 along b and 27.9 at 4° from the normal to the bc plane, with a harmonic mean of 19.0."]}, "run_times": {"this_property": ["r²SCAN single point with band energies, 9 runs (11 atoms, 280 k-points): from 14 s (bands at 320 k-points) to 83 s (bands at 895 k-points) on 16 vCPUs, summing to 4.9 min.", "BoltzTraP2, band interpolation and Boltzmann transport, 4 runs (11 atoms, 6 bands): from 4 s (137 irreducible k-points) to 32 s (2,684 irreducible k-points) on 4 vCPUs (Intel Xeon), summing to 47 s.", "Together these used 81 vCPU-minutes."]}}